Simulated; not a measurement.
{"formula": "Zr3Ni2IrZn3", "space_group": "P-62m", "property": "orbital make-up of the electronic states", "method": {"name": "r²SCAN, with Löwdin's projections of the states", "program": "our DFT code", "known_error": "In our tests on 61 crystals, our DFT code and VASP agreed within 0.05 eV on a centre and 1 point on a share nine times in ten, but another choice of orbitals often changes a share by 10 to 60% of itself, and typically moves a centre by 0.1 eV, or by 0.3 for an early metal's d and 0.7 for a metal's p."}, "notes": ["Our DFT code projects the states on free atoms' orbitals, made orthogonal by Löwdin's method, and our own script averages over energy, so counts and shares are approximate.", "A shell's centre is the mean energy of the middle 80% of its filled states, over all its element's atoms, and its marks are the means around their 10% and 90% points. Its count includes its share of the bonds, so a formally empty shell has one too.", "In our tests against measurement (in arXiv:1505.05245 and arXiv:2007.11150), r²SCAN put the d states of Zn and Cd 1.6 to 3.2 eV too high.", "Energies are from the Fermi level, and states are counted down to −12 eV, or −17 for Zr 4d and Zn 3d. A shell may have gaps between its marks, so its centre is a mean and needn't be a level. Weight in a distant band can pull a mark far out, and the centre too.", "Densities of states are of both spins, and are converged to about 5%, except beside narrow peaks and in dips. Those at the Fermi level are averaged over about 0.1 eV, so beside a steep edge they take in its tail.", "The rest of the states lies in shells that aren't named, such as most elements' outer s, or in no orbital, as between the atoms. Most metals' empty p shells aren't projected on, so their neighbours' counts and shares take in part of that weight.", "These states are calculated without spin–orbit coupling, which would split Ir 5d."], "structure": {"cell": {"a": 7.073, "c": 3.299}, "sites": [["Zr", "3f", 0.3937, 0, 0], ["Ni", "2d", "1/3", "2/3", 0.5], ["Ir", "1a", 0, 0, 0], ["Zn", "3g", 0.7176, 0, 0.5]], "relaxed_in": "r²SCAN", "starting_structure": "a calculated one from the Open Quantum Materials Database"}, "values": {"filled_shells": {"Zr 4d": {"electrons_per_atom": 3.3, "centre_eV": -2.3, "lower_mark_eV": -5.3, "upper_mark_eV": -0.3}, "Ni 3d": {"electrons_per_atom": 8.8, "centre_eV": -2.25, "lower_mark_eV": -3.1, "upper_mark_eV": -1.3}, "Ir 5d": {"electrons_per_atom": 8.3, "centre_eV": -2.89, "lower_mark_eV": -5.3, "upper_mark_eV": -1.5}, "Zn 3d": {"electrons_per_atom": 9.9, "centre_eV": -7.29, "lower_mark_eV": -7.5, "upper_mark_eV": -7.0}}, "states_at_the_fermi_level_per_eV_per_atom": 0.64, "mean_states_per_eV_per_atom_in_ranges_from_the_fermi_level": {"−1.5 to 0 eV": 0.58, "−0.3 to 0 eV": 0.7, "0 to 0.3 eV": 0.72, "0 to 1.5 eV": 0.52}, "shares_at_the_fermi_level_percent": {"Zr 4d": 52, "Ni 3d": 12, "Ir 5d": 6, "Zn 3d": 1, "the rest": 29}, "states_at_the_fermi_level_per_eV_per_atom_of_its_element": {"Zr 4d": 0.99, "Ni 3d": 0.35, "Ir 5d": 0.37, "Zn 3d": 0.013}}, "ground_state": {"method": "r²SCAN", "program": "our DFT code", "energy_above_hull_meV_per_atom": 73, "magnetic_order": "none"}, "notes_on_the_results": {"notes": ["Within 1.5 eV of the Fermi level the density of states, per eV and atom and averaged over about 0.1 eV, is highest (0.91) at +0.90 eV. It stays above half of that from −1.13 to +1.03 eV. Within 1.5 eV of the Fermi level it is lowest (0.091) at +1.40 eV."]}, "run_times": {"this_property": ["Our DFT code, r²SCAN single point with density of states (9 atoms, 396 k-points, 2,420-point k-mesh for the density of states): 36 s on 16 vCPUs (Intel Xeon)."]}}